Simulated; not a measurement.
{"formula": "Cs4La3USe8", "space_group": "R-3m", "property": "effective masses", "method": {"name": "r²SCAN+rVV10 without spin–orbit coupling or phonons, as the bare bands' conductivity masses, averaged over each edge's carriers at 300 K", "program": "The DFT code and BoltzTraP2 26.3.1", "known_error": "We have no test on magnets or on bands as narrow as its holes', whose masses depend strongly on the functional, and whose real carriers often hop as small polarons."}, "notes": ["A carrier's mass is the harmonic mean over directions.", "The distance to the next band is the least at one k-point, among the states within 0.1 eV of the edge.", "The masses are averaged over magnetic domains.", "The moments are held in their order, which a real crystal may have lost at 300 K. Another order, even of nearly the same energy, can halve or double a heavy mass.", "Values are capped at 50 mₑ. A heavier mass is only rough, and the interpolation's noise can make it far too light.", "The calculated cell is nearly 8 copies of a smaller one. That folds the bands, so the next band can be the same one, brought from another wavevector.", "In reality an actinide's 5f bands are much changed by spin–orbit coupling and by correlation, which are left out, so the figures for any edge that is made of them are only a rough guide.", "The remaining notes are on the crystal's structure and ground state.", "A partly filled 5f shell has several states in r²SCAN, and a calculation can end in one that is up to 0.1 eV per atom above the lowest, with another gap and another ranking of the magnetic orders.", "The ground state's moments on uranium are the spins alone, without the orbital moments that spin–orbit coupling brings. The real moments on uranium, and their order, may be quite different, or they may vanish.", "r²SCAN puts the filled 5f levels of uranium too high and the empty ones too low, so the real gap may be much wider than r²SCAN's.", "The ground state's band edges weren't searched for again with spin–orbit coupling, so its gap with that may be too wide. The ground state's two gaps alone don't show whether spin–orbit coupling has inverted the bands.", "With spin–orbit coupling a gap in r²SCAN+rVV10 is usually too narrow, unless the bands are inverted, so it needn't be nearer the real one than the gap without.", "r²SCAN+rVV10 can choose the wrong magnetic order, or give one to a crystal that really has none."], "caution": "Some of these results are doubtful; see the notes after them.", "structure": {"cell": {"a": 8.864, "c": 24.965}, "sites": [["Cs", "3a", 0, 0, 0], ["Cs", "9e", 0.5, 0, 0], ["La", "9d", 0.5, 0, 0.5], ["U", "3b", 0, 0, 0.5], ["Se", "6c", 0, 0, 0.2313], ["Se", "18h", 0.1645, 0.8355, 0.5641]], "relaxed_in": "r²SCAN+rVV10", "starting_structure": "a calculated one from the Alexandria database"}, "values": {"electron_mass_mₑ": 0.6, "electron_masses_by_direction_mₑ": {"in the ab plane": 0.57, "along c": 0.64}, "electron_density_of_states_mass_mₑ": 1.1, "effective_density_of_conduction_states_at_300_K_per_cm3": 2.8e+19, "distance_to_the_next_conduction_band_of_its_spin_eV": 0.0, "hole_mass_mₑ": "over 50", "hole_masses_by_direction_mₑ": {"in the ab plane": 46, "along c": "over 50"}, "hole_density_of_states_mass_mₑ": 16, "effective_density_of_valence_states_at_300_K_per_cm3": 1.7e+21, "distance_to_the_next_valence_band_of_its_spin_eV": 0.0}, "ground_state": {"method": "r²SCAN+rVV10", "program": "dft", "energy_above_hull_meV_per_atom": 1, "magnetic_order": "antiferromagnetic", "kind_of_order_is_decided_in_this_method": false}, "notes_on_the_results": {"notes": ["Spin–orbit coupling, which is left out, takes much of r²SCAN+rVV10's gap, so the real masses may be far from these, and even several times lighter.", "Holes: 46.0 mₑ in the ab plane and 310 along c, with a harmonic mean of 64. Their density-of-states mass, with all bands and valleys, is 16.3 mₑ. At the edge's own wavevector, the next band of its spin lies 0.01 eV lower. Among the states within 0.1 eV of the edge, that vertical distance falls to zero.", "The gap of these bands, 0.37 eV, is well under HSE06's, 1.25, so their edges may be other states than the real ones, or have other shapes.", "The remaining notes are on the crystal's structure and ground state.", "The magnetic order is undecided, since the orders that were compared may have ended in different structures or states."]}, "run_times": {"this_property": ["r²SCAN+rVV10 single point with band energies, 6 runs (32 atoms, 64 k-points, spin-polarised): from 18 min (bands at 22 k-points) to 38 min (bands at 320 k-points) on 16 vCPUs (Intel Xeon), summing to 2.7 h.", "BoltzTraP2, band interpolation and Boltzmann transport (32 atoms, 14 bands, 451 irreducible k-points): 10 s on 4 vCPUs (AMD EPYC).", "Together these used 43 vCPU-hours."]}}